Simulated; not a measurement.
{"formula": "Ba8PtAu2", "space_group": "C2/m", "property": "orbital make-up of the electronic states", "method": {"name": "r²SCAN, with Löwdin's projections of the states", "program": "our DFT code", "known_error": "In our tests on 61 crystals, our DFT code and VASP agreed within 0.05 eV on a centre and 1 point on a share nine times in ten, but another choice of orbitals often changes a share by 10 to 60% of itself, and typically moves a centre by 0.1 eV, or by 0.3 for an early metal's d and 0.7 for a metal's p."}, "notes": ["Our DFT code projects the states on free atoms' orbitals, made orthogonal by Löwdin's method, and our own script averages over energy, so counts and shares are approximate.", "A shell's centre is the mean energy of the middle 80% of its filled states, over all its element's atoms, and its marks are the means around their 10% and 90% points. Its count includes its share of the bonds, so a formally empty shell has one too.", "Energies are from the Fermi level, and states are counted down to −12 eV, or −17 for Ba 5p. A shell may have gaps between its marks, so its centre is a mean and needn't be a level. Weight in a distant band can pull a mark far out, and the centre too.", "Densities of states are of both spins, and are converged to about 5%, except beside narrow peaks and in dips. Those at the Fermi level are averaged over about 0.1 eV, so beside a steep edge they take in its tail.", "The rest of the states lies in shells that aren't named, such as most elements' outer s, or in no orbital, as between the atoms. Most metals' empty p shells aren't projected on, so their neighbours' counts and shares take in part of that weight.", "The empty d shell of Ba is projected on for the shares, and not for the counts.", "The d shell of Ba is wide enough to take in part of the neighbours' states, so its weight at the Fermi level can be too high.", "These states are calculated without spin–orbit coupling, which would split Au 5d, Ba 5p and Pt 5d."], "values": {"filled_shells": {"Ba 5p": {"electrons_per_atom": 6.0, "centre_eV": -14.58, "lower_mark_eV": -14.9, "upper_mark_eV": -14.3}, "Pt 5d": {"electrons_per_atom": 9.5, "centre_eV": -3.17, "lower_mark_eV": -3.3, "upper_mark_eV": -3.0}, "Au 5d": {"electrons_per_atom": 9.9, "centre_eV": -4.72, "lower_mark_eV": -4.8, "upper_mark_eV": -4.7}}, "states_at_the_fermi_level_per_eV_per_atom": 0.99, "mean_states_per_eV_per_atom_in_ranges_from_the_fermi_level": {"−1.5 to 0 eV": 0.71, "−0.3 to 0 eV": 0.79, "0 to 0.3 eV": 1.09, "0 to 1.5 eV": 1.52}, "shares_at_the_fermi_level_percent": {"Ba 5d": 79, "Au 5d": 1, "Pt 5d": 1, "the rest": 20}, "states_at_the_fermi_level_per_eV_per_atom_of_its_element": {"Ba 5d": 1.06, "Pt 5d": 0.059, "Au 5d": 0.036}}, "structure": {"cell": {"a": 13.994, "b": 10.21, "c": 7.926, "beta": 108.41}, "sites": [["Ba", "4i", 0.1355, 0, 0.7549], ["Ba", "4i", 0.4249, 0, 0.2409], ["Ba", "8j", 0.1435, 0.2045, 0.2501], ["Pt", "2a", 0, 0, 0], ["Au", "4i", 0.3111, 0, 0.5445]], "relaxed_in": "r²SCAN", "starting_structure": "a calculated one from the Alexandria database"}, "ground_state": {"method": "r²SCAN", "program": "our DFT code", "energy_above_hull_meV_per_atom": 25, "magnetic_order": "none"}, "notes_on_the_results": {"notes": ["Within 1.5 eV of the Fermi level the density of states, per eV and atom and averaged over about 0.1 eV, is highest (1.85) at +1.05 eV. Within 1.5 eV of the Fermi level it is lowest (0.34) at the lower end of that range."]}, "run_times": {"this_property": ["Our DFT code, r²SCAN single point with density of states, 2 runs (11 atoms, 5×5×5 k-mesh, 576-point k-mesh for the density of states): 65 to 68 s each on 16 vCPUs (AMD EPYC).", "Of these, the runs added for the analysis of the shells (methods run: r²SCAN) used 17 vCPU-minutes.", "Of these, the runs added for the analysis of the Fermi level (methods run: r²SCAN) used 18 vCPU-minutes.", "A calculation may also rest on runs that weren't added for it."]}}